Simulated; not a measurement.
{"formula": "Zr3Pd2Ga4", "space_group": "C2/m", "property": "optical response and colour of a metal", "method": {"name": "r²SCAN", "program": "dft", "known_error": "In our tests on 21 metals, its reflectance near 633 nm missed the measured one by 4 percentage points in the median, but by 19 to 28 in copper, TiN and AuAl₂, and in an earlier test by 38 in VN."}, "notes": ["The spectrum is that of independent particles, without local fields or spin–orbit coupling. The free electrons' damping isn't calculated, but taken as 0.1 eV. The transitions between bands are smeared by 0.1 eV, and their lifetimes, which would smooth peaks and dips, are left out.", "A reflectance is a flat surface's at normal incidence, and the colour is that of its mirror reflection in daylight. They and ε are means over polarisations. The film is free-standing and has that mean ε, and the sunlight is AM1.5G. The sphere is far smaller than the wavelength, and a value for a range is a mean over photon energy.", "The lowest plasmon is taken as the first energy at which ε₁ rises through zero with an ε₂ under 2, or under 5 if that zero is sharp. The strongest peak of energy loss can lie far higher. Over 8 eV ε₁ often grazes zero, so the plasmon can be many eV wide, and another zero could have counted. Its energy hasn't been tested against measurement."], "values": {"unscreened_plasma_energy_of_free_electrons_eV": 2.92, "least_unscreened_plasma_energy_over_polarisations_eV": 2.39, "polarisation_of_plasmon_and_onset": "in the direction in which the crystal conducts best", "lowest_plasmon_eV": 15.73, "interband_onset_eV": null, "reflectance_percent": {"450 nm": 48, "550 nm": 51, "633 nm": 51, "650 nm": 52}, "permittivity_at_633_nm": {"ε1": 3.4, "ε2": 18}, "interband_ε2": {"0.5 eV": 64, "0.75 eV": 52, "1 eV": 32, "1.25 eV": 25, "1.5 eV": 22, "2 eV": 18, "3 eV": 14, "5 eV": 10}, "colour_CIELAB": {"L*": 76, "a*": 0, "b*": 2, "C*": 2}, "sunlight_absorbed_by_an_opaque_piece_percent": 45, "daylight_through_a_10_nm_film_percent": 25, "width_of_hyperbolic_range_eV": 0.0, "absorption_of_a_small_sphere_in_water_um2_per_um3": {"400 to 700 nm": 14, "700 to 1350 nm": 4.8}, "mean_interband_ε2_from_800_to_2500_nm": 37}, "structure": {"cell": {"a": 9.766, "b": 4.409, "c": 8.31, "beta": 119.09}, "sites": [["Zr", "2a", 0, 0, 0], ["Zr", "4i", 0.339, 0, 0.3262], ["Pd", "4i", 0.3877, 0, 0.7227], ["Ga", "4i", 0.0823, 0, 0.4131], ["Ga", "4i", 0.2987, 0, 0.9631]], "relaxed_in": "r²SCAN", "starting_structure": "a calculated one from the Alexandria database"}, "ground_state": {"method": "r²SCAN", "program": "dft", "energy_above_hull_meV_per_atom": 50, "magnetic_order": "none"}, "notes_on_the_results": {"notes": ["The free electrons' plasma energy is 2.92 eV (3.7 at 47° from a, 2.4 at 17° from c and 2.4 along b). The plasmon is given for light polarised in the direction in which the crystal conducts best. That polarisation's ε₁ first rises through zero at 3.56 eV, but with an ε₂ of 11 that is too damped to count as a plasmon. The lowest zero that is sharp, or has little loss, is the plasmon at 15.73 eV.", "For light polarised in the direction in which the crystal conducts best, the ε₂ of the transitions between bands is already over 1 at 0.3 eV, the lowest energy that is looked at, so no onset is given. A clear window, in which it stays under 1 just above the plasmon, is looked for only where the plasmon lies under 5 eV.", "At 633 nm, by axis, ε is −5.5 + 18i at 49° from a, 4.3 + 18i along b and 11 + 19i at 20° from c. Depending on the polarisation, the reflectance runs from 47 to 58%, a contrast of 11 points.", "The absorption of a small sphere of it in water has no strong, clear peak between 0.5 and 5 eV, but rises to 51 μm² per μm³ by 5 eV. The sphere's plasmon needs ε₁ near −3.5 and a small ε₂.", "From 0.54 eV to 3.58 eV, ε₁ is negative for one polarisation and positive for another, and that is the widest of several such stretches. But to count as hyperbolic it has to be larger in size than ε₂ in both, and no such range is 0.05 eV wide. Within that stretch it comes nearest at 1.20 eV, where ε is −19 + 35i at 49° from a and 11 + 23i at 20° from c."]}, "run_times": {"this_property": ["r²SCAN single point with independent-particle optics (9 atoms, 400 k-points, 200-point k-mesh for the optics, 136 bands, k·p interpolation between the k-points): 2.7 min on 4 vCPUs (AMD EPYC)."]}}